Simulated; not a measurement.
{"formula": "Sr6Mn2RuO12", "space_group": "C2/m", "property": "electric field gradients and quadrupole couplings", "method": {"name": "r²SCAN+U (U = 1.7 eV on Mn)", "program": "dft", "known_error": "In our tests on 74 crystals, none a known magnet or with a U, 83 quadrupole couplings lay typically 10% from the measured ones, but small ones can be far off, and in four salts with nearly degenerate d orbitals Fe's Mössbauer splittings were mostly 1.6 to 3 times too large."}, "notes": ["The gradients are for atoms at rest. Vzz is the tensor's principal value of largest size. A coupling is the size of eQVzz/h, for the isotope's tabulated quadrupole moment Q (Stone, IAEA, INDC(NDS)-0833, 2021). A site's number counts its element's sites in the structure's order.", "The gradients are those of the magnetic state, whose order, uneven filling of the orbitals or slight distortion can give a site a gradient or an asymmetry that the structure's symmetry forbids. Where it makes a site's atoms differ, the largest is given. An NQR line leaves out the hyperfine field of that order, which would split it.", "The remaining notes are on the crystal's structure and ground state.", "r²SCAN+U can choose the wrong magnetic order, or give one to a crystal that really has none."], "caution": "Some of these results are doubtful; see the notes after them.", "values": {"sites": {"Sr1": {"Vzz_1e21_V_per_m2": -3.1, "asymmetry": 0.46, "isotope": "87Sr", "quadrupole_coupling_size_MHz": 22.9, "highest_NQR_line_MHz": 3.75}, "Sr2": {"Vzz_1e21_V_per_m2": -3.25, "asymmetry": 0.44, "isotope": "87Sr", "quadrupole_coupling_size_MHz": 23.9, "highest_NQR_line_MHz": 3.93}, "Sr3": {"Vzz_1e21_V_per_m2": -3.36, "asymmetry": 0.62, "isotope": "87Sr", "quadrupole_coupling_size_MHz": 24.8, "highest_NQR_line_MHz": 4.0}, "Mn": {"Vzz_1e21_V_per_m2": 1.23, "asymmetry": 0.12, "Vzz_axis": "towards a neighbouring O", "isotope": "55Mn", "quadrupole_coupling_size_MHz": 9.8, "highest_NQR_line_MHz": 2.93}, "Ru": {"Vzz_1e21_V_per_m2": -0.46, "asymmetry": 0.99, "isotope": "101Ru", "quadrupole_coupling_size_MHz": 5.16, "highest_NQR_line_MHz": 1.37}, "O1": {"Vzz_1e21_V_per_m2": 11.3, "asymmetry": 0.12, "isotope": "17O", "quadrupole_coupling_size_MHz": 6.97, "highest_NQR_line_MHz": 2.08}, "O2": {"Vzz_1e21_V_per_m2": 5.95, "asymmetry": 0.02, "isotope": "17O", "quadrupole_coupling_size_MHz": 3.68, "highest_NQR_line_MHz": 1.11}, "O3": {"Vzz_1e21_V_per_m2": 5.68, "asymmetry": 0.01, "isotope": "17O", "quadrupole_coupling_size_MHz": 3.52, "highest_NQR_line_MHz": 1.06}, "O4": {"Vzz_1e21_V_per_m2": 5.53, "asymmetry": 0.02, "isotope": "17O", "quadrupole_coupling_size_MHz": 3.43, "highest_NQR_line_MHz": 1.03}, "O5": {"Vzz_1e21_V_per_m2": 8.78, "asymmetry": 0.05, "isotope": "17O", "quadrupole_coupling_size_MHz": 5.43, "highest_NQR_line_MHz": 1.63}}}, "structure": {"cell": {"a": 16.482, "b": 5.49, "c": 6.799, "beta": 113.8}, "sites": [["Sr", "4i", 0.1221, 0, 0.7159], ["Sr", "4i", 0.2176, 0, 0.2885], ["Sr", "4i", 0.4517, 0, 0.7091], ["Mn", "4i", 0.3318, 0, 0.9996], ["Ru", "2a", 0, 0, 0], ["O", "4e", 0.25, 0.25, 0], ["O", "4i", 0.0533, 0, 0.3193], ["O", "4i", 0.2814, 0, 0.6867], ["O", "4i", 0.3857, 0, 0.3135], ["O", "8j", 0.0824, 0.2486, 0]], "relaxed_in": "r²SCAN+U (U = 1.7 eV on Mn)", "starting_structure": "a guess, made by putting other elements into another crystal's structure, and relaxing or resizing it with learned potentials"}, "ground_state": {"method": "r²SCAN+U", "program": "dft", "energy_above_hull_meV_per_atom": 0, "magnetic_order": "ferrimagnetic"}, "notes_on_the_results": {"notes": ["By Löwdin's projections, Mn's d orbitals hold 5.02 electrons, and dxy + dx²−y² − (dxz + dyz)/2 − dz² is +0.13, with z along the axis of Vzz. These counts move charge from anions to cations, so they compare only between sites with like neighbours, and to about 0.03 electron. A positive imbalance makes Vzz more positive, but uneven p orbitals, which aren't counted, often outweigh it.", "At Sr1, Sr2, Sr3, Ru, O1, O2, O3, O4 and O5, a coarser mesh of k-points may change the gradient by up to a quarter, or by 0.04 × 10²¹ V/m² where it is small.", "Where the asymmetry is near 1, Vzz's sign and axis say little.", "The remaining notes are on the crystal's structure and ground state.", "The electrons with a U may settle in several states, and this is the lowest that a search found in this cell.", "The crystal comes out as a metal with its U, which suits insulators: a U favours moments, and an order of charges or orbitals that would open a gap can be missed.", "The ground state leaves out spin–orbit coupling, which is strong on Ru, and can change or remove the moments, and with them the order and any gap."]}, "run_times": {"this_property": ["r²SCAN+U single point with electric field gradients, 2 runs (21 atoms, spin-polarised): 81 s (320 k-points) and 2.1 min (768 k-points) on 16 vCPUs (AMD EPYC).", "r²SCAN+U single point (21 atoms, 480 k-points, spin-polarised): 2.1 min on 16 vCPUs (AMD EPYC).", "Together these used 90 vCPU-minutes."]}}